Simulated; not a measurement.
{"formula": "LaAu2Sn2", "space_group": "I4/mmm", "property": "electric field gradients and quadrupole couplings", "method": {"name": "r²SCAN", "program": "dft", "known_error": "These runs use's own PAW data, which differ from the ground state's."}, "notes": ["The gradients are for atoms at rest. Vzz is the tensor's principal value of largest size. A coupling is the size of eQVzz/h, for the isotope's tabulated quadrupole moment Q (Stone, IAEA, INDC(NDS)-0833, 2021).", "Spin–orbit coupling is left out, which can move the gradients at and beside Au and Sn. In our tests it moved some heavy elements' by next to nothing, and Bi's in Bi₂Se₃ by over half."], "caution": "Some of these results are doubtful; see the notes after them.", "structure": {"cell": {"a": 4.468, "c": 12.279}, "sites": [["La", "2a", 0, 0, 0], ["Au", "4e", 0, 0, 0.3915], ["Sn", "4d", 0, 0.5, 0.25]], "relaxed_in": "r²SCAN", "starting_structure": "a calculated one from the Alexandria database"}, "values": {"sites": {"La": {"Vzz_1e21_V_per_m2": 9.0, "asymmetry": 0.0, "isotope": "139La", "quadrupole_coupling_size_MHz": 44.8, "highest_NQR_line_MHz": 9.6}, "Au": {"Vzz_1e21_V_per_m2": -17.8, "asymmetry": 0.0, "Vzz_axis": "along c (towards a neighbouring Au)", "isotope": "197Au", "quadrupole_coupling_size_MHz": 235, "highest_NQR_line_MHz": 117}, "Sn": {"Vzz_1e21_V_per_m2": -15.0, "asymmetry": 0.0}}}, "ground_state": {"method": "r²SCAN", "program": "dft", "energy_above_hull_meV_per_atom": 51, "magnetic_order": "none"}, "notes_on_the_results": {"notes": ["By Löwdin's projections in the DFT code, Au's d orbitals hold 9.62 electrons, and dxy + dx²−y² − (dxz + dyz)/2 − dz² is −0.01, with z along the axis of Vzz. These counts move charge from anions to cations, so they compare only between sites with like neighbours, and to about 0.03 electron. A positive imbalance makes Vzz more positive, but uneven p orbitals, which aren't counted, often outweigh it.", "The gradient at Au is less sure than the known error says. Those of linear gold(I) were 11 to 38% too small, and those of square-planar gold(III) up to 1.9 mm/s off, most of all where the measured one is near zero.", "At La and Sn, a coarser mesh of k-points may change the gradient by up to a quarter, or by 0.04 × 10²¹ V/m² where it is small.", "The remaining notes are on the crystal's structure and ground state.", "The crystal lies 51 meV per atom above another structure of this formula, one from our own calculations in space group P2_1/m."]}, "run_times": {"this_property": ["r²SCAN single point with electric field gradients (5 atoms, 3,200 k-points): 84 s on 4 vCPUs (Intel Xeon).", "r²SCAN single point with electric field gradients on a coarser k-mesh as a check (5 atoms, 1,600 k-points): 15 s on 4 vCPUs (Intel Xeon).", "r²SCAN single point (5 atoms, 800 k-points): 14 s on 4 vCPUs (Intel Xeon).", "Together these used 7.5 vCPU-minutes."]}}